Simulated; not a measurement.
{"formula": "GaS", "space_group": "P6_3/mmc", "property": "the elastic constants, and the bulk, shear and Young's moduli, in a hybrid", "method": {"name": "small strains in a hybrid, starting from the crystal as relaxed in PBE0", "program": "dft", "run_in": "PBE0", "as_run": ["The DFT code strained the relaxed crystal in PBE0. Its stresses are corrected for a coarse k-mesh by runs of r²SCAN."], "by_quantity": ["bulk modulus: PBE0, Hill's mean"], "in_general": "The crystal is strained slightly along each independent direction, in the hybrid that relaxed it and its own magnetic order. Each cell's atoms are relaxed on a coarse k-mesh, and r²SCAN's change of stress on a fine one corrects for that, except in a magnetic or correlated insulator, or where a strain nearly closes r²SCAN's gap. The moduli are Hill's means at 0 K. The DFT code relaxes the crystal and each strained cell's atoms, and gives the stresses. Our own scripts combine them and fit the constants."}, "notes": ["The DFT code strained the relaxed crystal in PBE0. Its stresses are corrected for a coarse k-mesh by runs of r²SCAN."], "caution": "Some of these results are doubtful; see the notes after them.", "values": {"bulk_modulus_in_GPa": 16, "shear_modulus_in_GPa": 11, "Young's_modulus_in_GPa": 28}, "structure": {"cell": {"a": 3.596, "c": 17.323}, "sites": [["Ga", "4f", "1/3", "2/3", 0.179], ["S", "4f", "1/3", "2/3", 0.6176]], "relaxed_in": "PBE0", "starting_structure": "a measured one from the Crystallography Open Database"}, "notes_on_the_results": {"notes": ["Elastic constants in GPa (atoms relaxed under strains of about 1%, x along a and y in the plane of a and b): C₁₁ = 108, C₁₂ = 25.7, C₁₃ = 0.8, C₃₃ = 2.1, C₄₄ = 0.9.", "A polycrystal, by Hill's mean: bulk modulus 16.2 GPa, shear modulus 11.5 GPa, Young's modulus 27.9 GPa, Poisson's ratio 0.21. The crystal is so anisotropic that the mean is only a rough guide, since Reuss's and Voigt's bounds put the bulk modulus between 2.1 and 30.3 GPa and the shear modulus between 1.7 and 21.3 GPa."]}, "run_times": {"this_calculation": ["r²SCAN relaxation in a fixed cell for the elastic constants, 3 runs (8 atoms, 128 k-points, 3 steps): 12 to 13 s each on 4 vCPUs (AMD EPYC), summing to 38 s.", "r²SCAN relaxation in a fixed cell for the elastic constants, 2 runs (8 atoms, 128 k-points, 4 steps): 13 to 17 s each on 16 vCPUs (Intel Xeon).", "PBE0 relaxation in a fixed cell for the elastic constants, 4 runs (8 atoms, 54 k-points): from 18 s (1 step) to 67 s (2 steps) on 16 vCPUs, summing to 3.1 min.", "r²SCAN single point for the elastic constants, 8 runs (8 atoms): from 2 s (54 k-points) to 5 s (128 k-points) on 4 vCPUs (AMD EPYC), summing to 25 s.", "Together these used 62 vCPU-minutes."]}}